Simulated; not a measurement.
{"formula": "Sr3Mg4Ga4", "space_group": "Immm", "property": "optical response and colour of a metal", "method": {"name": "r²SCAN", "program": "dft", "known_error": "In our tests on 21 metals, its reflectance near 633 nm missed the measured one by 4 percentage points in the median, but by 19 to 28 in copper, TiN and AuAl₂, and in an earlier test by 38 in VN."}, "notes": ["The spectrum is that of independent particles, without local fields or spin–orbit coupling. The free electrons' damping isn't calculated, but taken as 0.1 eV. The transitions between bands are smeared by 0.1 eV, and their lifetimes, which would smooth peaks and dips, are left out.", "A reflectance is a flat surface's at normal incidence, and the colour is that of its mirror reflection in daylight. They and ε are means over polarisations. The film is free-standing and has that mean ε, and the sunlight is AM1.5G. The sphere is far smaller than the wavelength, and a value for a range is a mean over photon energy. The dip is the lowest clear local minimum from 390 to 750 nm, and its place is only rough.", "The lowest plasmon is taken as the first energy at which ε₁ rises through zero with an ε₂ under 2, or under 5 if that zero is sharp. The strongest peak of energy loss can lie far higher. Over 8 eV ε₁ often grazes zero, so the plasmon can be many eV wide, and another zero could have counted. Its energy hasn't been tested against measurement."], "caution": "The crystal's structure or ground state is in some doubt; see the notes after the results.", "values": {"unscreened_plasma_energy_of_free_electrons_eV": 4.04, "least_unscreened_plasma_energy_over_polarisations_eV": 2.32, "polarisation_of_plasmon_and_onset": "along a", "lowest_plasmon_eV": 11.33, "interband_onset_eV": null, "reflectance_percent": {"450 nm": 52, "550 nm": 43, "633 nm": 57, "650 nm": 58}, "permittivity_at_633_nm": {"ε1": -5.3, "ε2": 11}, "dip_in_reflectance": {"wavelength_nm": 540, "reflectance_percent": 43}, "interband_ε2": {"0.5 eV": 38, "0.75 eV": 37, "1 eV": 29, "1.25 eV": 18, "1.5 eV": 19, "2 eV": 11, "3 eV": 11, "5 eV": 3.5}, "plasmonic_quality_−ε1/ε2_at_633_nm": 0.46, "colour_CIELAB": {"L*": 74, "a*": 11, "b*": -4, "C*": 12}, "sunlight_absorbed_by_an_opaque_piece_percent": 39, "daylight_through_a_10_nm_film_percent": 37, "width_of_hyperbolic_range_eV": 0.0, "absorption_of_a_small_sphere_in_water_um2_per_um3": {"400 to 700 nm": 22, "700 to 1350 nm": 6.5}, "mean_interband_ε2_from_800_to_2500_nm": 27}, "structure": {"cell": {"a": 4.268, "b": 4.711, "c": 29.008}, "sites": [["Sr", "2a", 0, 0, 0], ["Sr", "4j", 0.5, 0, 0.3525], ["Mg", "4i", 0, 0, 0.2524], ["Mg", "4j", 0.5, 0, 0.095], ["Ga", "4i", 0, 0, 0.455], ["Ga", "4j", 0.5, 0, 0.1896]], "relaxed_in": "r²SCAN", "starting_structure": "a calculated one from the Alexandria database"}, "ground_state": {"method": "r²SCAN", "program": "dft", "energy_above_hull_meV_per_atom": 59, "magnetic_order": "none"}, "notes_on_the_results": {"notes": ["The free electrons' plasma energy is 4.04 eV (5.5 along a, 3.6 along b and 2.3 along c). The plasmon is given for light polarised along a, where the crystal conducts best. That polarisation's ε₁ first rises through zero at 2.24 eV, but with an ε₂ of 5.8 that is too damped to count as a plasmon. The lowest zero that is sharp, or has little loss, is the plasmon at 11.33 eV.", "Up to 8 eV, the mean ε₂ of the transitions between bands has a local peak of 13 at 2.6 eV. For light polarised along a, the ε₂ of the transitions between bands is already over 1 at 0.3 eV, the lowest energy that is looked at, so no onset is given. A clear window, in which it stays under 1 just above the plasmon, is looked for only where the plasmon lies under 5 eV.", "At 633 nm, depending on the polarisation, it reflects 55% along a, 59% along b and 55% along c, a contrast of 4 points.", "Between 0.5 and 5 eV, a small sphere of it in water absorbs with its most prominent peak at 2.16 eV, where its cross-section for each volume is 27 μm² per μm³ and ε is −2.0 + 5.3i for the polarisation that absorbs most. By 5 eV that cross-section has risen further, to 148. The sphere's plasmon needs ε₁ near −3.5 and a small ε₂.", "From 2.24 eV to 2.77 eV, ε₁ is negative for one polarisation and positive for another, and that is the widest of several such stretches. But to count as hyperbolic it has to be larger in size than ε₂ in both, and no such range is 0.05 eV wide. Within that stretch it comes nearest at 2.60 eV, where ε is −1.1 + 11i along a, 1.8 + 11i along b and −6.1 + 18i along c.", "The remaining notes are on the crystal's structure and ground state.", "Another structure of this formula, one from Alexandria in space group Immm too but with its atoms arranged differently, lies 21 meV per atom below the crystal."]}, "run_times": {"this_property": ["r²SCAN single point with independent-particle optics (11 atoms, 200 k-points, 160 bands, k·p interpolation between the k-points): 1.9 min on 4 vCPUs (AMD EPYC)."]}}